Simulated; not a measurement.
{"property": "formation energy and charge levels of a defect in a 2D semiconductor or insulator", "host": "monolayer MoS₂ (2H)", "formula": "MoS2", "defect": "As on a site of S beside a vacancy on a site of S across the layer", "symbol": "As_S–v_S(across)", "series": ["Atoms on a site of S, beside a vacancy on a site of S across the layer, in monolayer MoS₂, with what is put in changing", "Monolayers with As on the site of an anion beside a vacancy on the site of an anion across the layer, with the host changing"], "method": "Plane-wave PAW DFT in our DFT code, on a free-standing monolayer that repeats only in its plane, with no symmetry and no vibrations. r²SCAN+rVV10 made 65 rough relaxations in a cell of 48 sites at one k-point, from different sites, remade bonds, random moves and net spins, and from the lowest neutral shapes among 120 relaxations in a learned potential. The search had no starts from the learned potential PET-MAD. In 3,051 other cases its starts gave a neutral form over 0.1 eV (4% of a typical gap) below the other first starts' in 1.0%, and such a form of another defect in 2.4%. That test covered only neutral states. r²SCAN+rVV10 relaxed the lowest few at each charge in the main cell of 108 sites at Γ, and HSE06, which has no dispersion here, relaxed the lowest few of those, and each charge's shape at the next. r²SCAN+rVV10 also tried HSE06's lowest. rev-vdW-DF2 relaxed only r²SCAN+rVV10's lowest, or failing that HSE06's. Each of these three functionals has its own lattice, which is held. Forces were brought under 0.025 eV/Å. The charges from −2 to +2 were tried. The screened hybrid is a single point on HSE06's structure. It is r²SCAN with a share of exact exchange that follows the sheet's calculated screening, from 6% at short range to 100% at long range. Spin–orbit coupling is only in the values that name it, which are single points with any moment along the normal. Each listed charge's lowest state in the main cell was tested by our DFT code's search for lower electronic states. A charged cell is corrected to a lone defect by our own form of the dielectric-slab correction (after Komsa and others, Phys. Rev. X 4, 031044), with r²SCAN+rVV10's static polarisabilities and the far atoms' potentials.", "lab_check_and_known_error": "This kind missed its lab check for levels, sites and ionisation energies, and passed it for the type of doping. The levels were measured by tunnelling in Mo and W dichalcogenides on substrates, while these sheets are free, and are themselves uncertain by 0.1 to 0.35 eV. With spin–orbit shifts added, HSE06's one-electron levels missed 21 measured depths by 0.30 eV on average (14% of the gap, against a mark of 10%), mostly by being shallower, and ordered 87% of clearly different pairs rightly. Its charge transition levels missed 12 by 0.29 eV (15%), the screened hybrid's by 0.27 (14%), and both ordered only 55% rightly. HSE06 had the measured type of doping in 24 of 26 cases, and the site, shape or spin in 10 of 14, some of them measured on thicker crystals, and two hosts' ionisation energies missed by 3% on average. Before doubtful measurements were set aside those were 25 of 29, 10 of 15 and, for three hosts, 6%. No formation energy was checked against a measurement. In r²SCAN+rVV10, and mostly in Mo and W dichalcogenides, a cell about twice as large moved formation energies and levels by 0.02 eV on average (under 1% of the mean energy or gap), though a shallow carrier's can move by 0.2. In that functional VASP repeated 49 formation energies to 0.02 eV on average (0.7% of their mean size), and 99 levels to under 0.01 eV (0.3% of the gap). In 59 cases from across this kind, a search with three times the starts found an HSE06 state that was over 0.1 eV lower (4% of a typical gap) at 10 of 195 charges, by up to 0.85 eV, though at none in a Mo or W dichalcogenide.", "definitions": "A defect counts as named while its guests stay near their sites and no other atom leaves its own by most of a bond. Other defects of the same atoms, such as swaps, weren't searched in full. Charge transition levels are thermodynamic, between the lowest shapes and spins found at each charge, and include the weakly screened energy of charging a sheet in vacuum. Of the band gaps, only the screened hybrid's and G₀W₀'s have that energy too, so a level just beyond another method's edge (a negative depth) can be inside a free sheet's gap. The screened hybrid's depths can be a few tenths of an eV too large, as its gap is mostly wider than G₀W₀'s and lacks spin–orbit coupling. A substrate or a dielectric would narrow the gap, and make donors and acceptors shallower. A carrier spreads over the cell if its mean weight on the outer half of the atoms is over 60% of that on all. A charge that is only such a carrier isn't counted, and a method that doesn't hold a charge has no value for its levels. A defect that is positive at mid-gap acts as a donor, and one that is negative as an acceptor, while a neutral one may still be a deep trap. There two charges are given where a level lies within 0.1 eV, and a neutral defect's spread carrier counts as given up. The screening length is 2π times the in-plane polarisability. One-electron levels are Kohn–Sham eigenvalues above that method's valence band, aligned by the far atoms with no charge correction. They're among the ten bands on either side of the last filled one, less those that spread over the cell. Without spin or spin–orbit coupling each holds two electrons. HSE06's solid reservoirs have r²SCAN+rVV10's cells, which are scaled to its own minimum unless they hold layers, chains or molecules. In a limit that is rich in one of the host's elements, the monolayer sets the other's, and no further compound is considered. A method in which the monolayer is unstable against its elements has no such limits. Heights count from the bent sheet, and nearest atoms are in Å from the defect's middle, with z along the normal. Moments are Hirshfeld's. A small v is a vacancy.", "notes": ["At the charge +2, r²SCAN+rVV10 didn't hold a further hole at the defect.", "In HSE06 the level to the charge -2 lies well inside the conduction band, and isn't listed."], "host_values": {"lattice_constants_Å": {"HSE06": [3.15], "r²SCAN+rVV10": [3.172], "rev-vdW-DF2": [3.17]}, "bonds_in_HSE06_Å": {"Mo–S": [2.39]}, "band_gap_eV": {"HSE06": 2.22, "screened hybrid": 2.75, "r²SCAN+rVV10": 1.77, "rev-vdW-DF2": 1.73, "r²SCAN+rVV10 with spin–orbit coupling": 1.73, "G₀W₀ from r²SCAN, on HSE06's structure": 2.49}, "valence_band_from_the_vacuum_eV": {"HSE06": -6.38, "screened hybrid": -6.66, "r²SCAN+rVV10": -6.16, "rev-vdW-DF2": -6.16, "r²SCAN+rVV10 with spin–orbit coupling": -6.12}, "static_screening_length_in_r²SCAN+rVV10_Å": 42.2, "formation_energy_eV_per_formula_unit": {"HSE06": -2.92, "r²SCAN+rVV10": -2.78, "rev-vdW-DF2": -2.68}}, "formation_energy_when_neutral_eV": {"from solid As (R-3m) and α-S": {"HSE06": 5.11, "r²SCAN+rVV10": 5.21, "rev-vdW-DF2": 5.11}, "on the two limits": "They are lower bounds, since a guest's own compounds with the host's elements may form first, which can raise them by several eV.", "Mo-rich, with As from solid As (R-3m)": {"HSE06": 2.19, "r²SCAN+rVV10": 2.43, "rev-vdW-DF2": 2.43}, "S-rich, with As from solid As (R-3m)": {"HSE06": 5.11, "r²SCAN+rVV10": 5.21, "rev-vdW-DF2": 5.11}}, "energy_to_part_it_into_its_two_neutral_defects_eV": {"HSE06": 0.04, "r²SCAN+rVV10": 0.01, "rev-vdW-DF2": -0.12}, "charge_with_the_Fermi_level_at_mid_gap": {"HSE06": "-1", "screened hybrid": "-1", "r²SCAN+rVV10": "-1", "rev-vdW-DF2": "-1"}, "charges_stable_within_the_gap": {"HSE06": [0, -1], "screened hybrid": [1, 0, -1]}, "charge_transition_levels": [{"transition": "(+1/0)", "from_the_vacuum_eV": {"HSE06": -6.44, "screened hybrid": -6.47, "r²SCAN+rVV10": -6.38, "rev-vdW-DF2": -6.41, "r²SCAN+rVV10 with spin–orbit coupling": -6.38}, "above_the_valence_band_eV": {"HSE06": -0.06, "screened hybrid": 0.19, "r²SCAN+rVV10": -0.22, "rev-vdW-DF2": -0.25, "r²SCAN+rVV10 with spin–orbit coupling": -0.25}, "below_the_conduction_band_eV": {"HSE06": 2.29, "screened hybrid": 2.56, "r²SCAN+rVV10": 1.99, "rev-vdW-DF2": 1.97, "r²SCAN+rVV10 with spin–orbit coupling": 1.98}}, {"transition": "(0/-1)", "from_the_vacuum_eV": {"HSE06": -5.42, "screened hybrid": -5.45, "r²SCAN+rVV10": -5.42, "rev-vdW-DF2": -5.52, "r²SCAN+rVV10 with spin–orbit coupling": -5.42}, "above_the_valence_band_eV": {"HSE06": 0.95, "screened hybrid": 1.21, "r²SCAN+rVV10": 0.74, "rev-vdW-DF2": 0.64, "r²SCAN+rVV10 with spin–orbit coupling": 0.71}, "below_the_conduction_band_eV": {"HSE06": 1.27, "screened hybrid": 1.55, "r²SCAN+rVV10": 1.03, "rev-vdW-DF2": 1.09, "r²SCAN+rVV10 with spin–orbit coupling": 1.02}}], "agreement_of_the_methods": "HSE06, r²SCAN+rVV10 and rev-vdW-DF2 agree on the sign of the formation energy from the elements, and span 0.10 eV, or 2% of the largest. HSE06, screened hybrid, r²SCAN+rVV10 and rev-vdW-DF2 agree on its charge at mid-gap. From the vacuum, the 4 functionals' (+1/0) levels span 0.09 eV, or 4% of HSE06's gap. From the vacuum, the 4 functionals' (0/-1) levels span 0.10 eV, or 5% of HSE06's gap.", "states": [{"charge": 1, "method": "HSE06", "net_spin_μB": 0, "structure": "One As lies 0.12 Å inwards from a site of S, with 3 Mo at 2.39 Å. A site of S is empty, and around it Mo–Mo is 3.39 Å, against 3.15 Å in the perfect sheet. The two sites are 3.10 Å apart, one above the other.", "Bader_charges_e": ["As -0.36"], "one_electron_levels_in_the_gap_eV": {"HSE06": ["0.84: empty, 51% on Mo, 25% on As, 23% on S", "1.46 (×2): empty, 71% on Mo, 29% on S"], "r²SCAN+rVV10 with spin–orbit coupling": ["0.41 (×2): empty", "0.91 (×2): empty", "0.95 (×2): empty"]}, "charge_correction_eV": 0.8, "nearest_atoms": ["As 0.00 0.00 1.50", "Mo 0.00 -1.96 0.13", "Mo -1.70 0.98 0.13", "Mo 1.70 0.98 0.13", "S -1.57 2.70 -1.48", "S 1.56 -2.71 -1.48", "S 3.12 0.00 -1.48", "S 1.57 2.70 -1.48", "S -3.12 0.00 -1.48", "S -1.56 -2.71 -1.48", "S 1.65 2.78 1.64", "S -1.65 2.78 1.64", "S 1.58 -2.82 1.64", "S 3.23 0.04 1.64", "S -3.23 0.04 1.64", "S -1.58 -2.82 1.64"], "next_states_found": [{"higher_by_eV": {"HSE06": 0.17}, "net_spin_μB": 2, "structure": "One As lies 0.07 Å outwards from a site of S, with 3 Mo at 2.44 Å. A site of S is empty, and around it Mo–Mo is 3.24 Å, against 3.15 Å in the perfect sheet. The two sites are 3.10 Å apart, one above the other."}]}, {"charge": 0, "method": "HSE06", "net_spin_μB": 1, "structure": "One As lies 0.14 Å outwards from a site of S, with 3 Mo at 2.47 Å. A site of S is empty, and around it Mo–Mo is 3.21 Å, against 3.15 Å in the perfect sheet. The two sites are 3.10 Å apart, one above the other.", "largest_moments_μB": ["Mo 0.25", "Mo 0.25", "Mo 0.25", "As 0.18"], "Bader_charges_e": ["As -0.30"], "one_electron_levels_in_the_gap_eV": {"HSE06": ["1.65 (×2): up, empty, 71% on Mo, 29% on S", "0.98: down, empty, 60% on Mo, 22% on S, 18% on As", "1.94 (×2): down, empty, 72% on Mo, 27% on S"], "r²SCAN+rVV10 with spin–orbit coupling": ["0.49: empty", "1.12: empty", "1.16: empty", "1.32: empty", "1.37: empty"]}, "nearest_atoms": ["As 0.00 0.00 1.74", "Mo 0.00 -1.85 0.10", "Mo -1.60 0.93 0.10", "Mo 1.60 0.93 0.10", "S -1.54 2.68 -1.49", "S 1.55 -2.68 -1.49", "S 3.09 0.00 -1.49", "S 1.54 2.68 -1.49", "S -3.09 0.00 -1.49", "S -1.55 -2.68 -1.49", "S -1.62 2.73 1.62", "S 1.56 -2.76 1.62", "S 3.17 0.03 1.62", "S 1.62 2.73 1.62", "S -3.17 0.03 1.62", "S -1.56 -2.76 1.62"]}, {"charge": -1, "method": "HSE06", "net_spin_μB": 0, "structure": "One As lies 0.28 Å outwards from a site of S, with 3 Mo at 2.51 Å. A site of S is empty, and around it Mo–Mo is 3.06 Å, against 3.15 Å in the perfect sheet. The two sites are 3.10 Å apart, one above the other.", "Bader_charges_e": ["As -0.28"], "one_electron_levels_in_the_gap_eV": {"HSE06": ["0.13 (×2): filled, 64% on Mo, 27% on S, 9% on As", "0.26: filled, 64% on Mo, 29% on S, 7% on As", "2.13 (×2): empty, 72% on Mo, 27% on S"], "r²SCAN+rVV10 with spin–orbit coupling": ["0.00 (×2): filled", "0.08 (×2): filled", "0.15 (×2): filled", "0.22 (×2): filled", "1.56 (×2): empty", "1.60 (×2): empty"]}, "charge_correction_eV": 0.77, "nearest_atoms": ["As 0.00 0.00 1.89", "Mo 0.00 -1.77 0.11", "Mo -1.53 0.88 0.10", "Mo 1.53 0.88 0.10", "S 1.54 -2.64 -1.49", "S -3.06 -0.01 -1.49", "S -1.54 -2.64 -1.49", "S -1.52 2.66 -1.49", "S 3.06 -0.01 -1.49", "S 1.52 2.66 -1.49", "S 1.55 -2.73 1.61", "S 3.14 0.03 1.61", "S 1.59 2.70 1.61", "S -3.14 0.03 1.61", "S -1.55 -2.73 1.61", "S -1.59 2.71 1.61"]}], "run_times": ["r²SCAN+rVV10 single point in our DFT code (48 atoms): 16 s on 4 vCPUs (AMD EPYC).", "r²SCAN+rVV10 rough relaxations of the search, up to eight in turn, in our DFT code, 17 runs (47 atoms): 29 to 1,397 s each on 4 vCPUs (AMD EPYC 9755).", "relaxations with a learned potential, and not DFT (47 atoms): 5 s on one shared H100.", "r²SCAN+rVV10 single point in our DFT code, 6 runs (107 to 108 atoms): 25 to 121 s each on 16 vCPUs (AMD EPYC, AMD EPYC 9755).", "r²SCAN+rVV10 relaxation in our DFT code, 10 runs (107 atoms): 66 to 328 s each on 16 vCPUs (AMD EPYC 9755, Intel Xeon 6975P-C).", "HSE06 single point in our DFT code (108 atoms): 13 s on one H200.", "HSE06 relaxation in our DFT code, 6 runs (107 atoms): 14 to 23 s each on one H100.", "HSE06 search for a lower electronic state in our DFT code, 4 runs (107 atoms): 36 to 46 s each on one H100.", "r²SCAN+rVV10 search for a lower electronic state in our DFT code, 4 runs (107 atoms): 281 to 554 s each on 16 vCPUs (AMD EPYC 9755, Intel Xeon 6975P-C).", "screened hybrid single point in our DFT code (108 atoms): 22 s on one H200.", "screened hybrid single point with a search for a lower electronic state in our DFT code, 4 runs (107 atoms): 32 to 78 s each on one H100.", "rev-vdW-DF2 single point in our DFT code (108 atoms): 21 s on 16 vCPUs (AMD EPYC).", "rev-vdW-DF2 relaxation with a search for a lower electronic state in our DFT code, 4 runs (107 atoms): 74 to 253 s each on 16 vCPUs (AMD EPYC 9755).", "r²SCAN+rVV10 spin–orbit single point in our DFT code (108 atoms): 10 s on one H200.", "r²SCAN+rVV10 spin–orbit single point with a search for a lower electronic state in our DFT code, 4 runs (107 atoms): 18 to 38 s each on one H100."]}